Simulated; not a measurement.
{"step": "AlI3* → AlI2* + I*", "covered_by": "PF3*, 3 in the cell, or 3.2 a nm²", "face": "NiAl(110)", "about": "Part of a network of reactions for the thermal atomic layer deposition of NiAl on itself. The slab was cut from the crystal at rev-vdW-DF2's lattice (a = 2.881 Å), and is 6.2 Å thick, with its lowest 50% of atoms held and Al and Ni outermost. In rev-vdW-DF2 it had the lowest surface energy of 8 endings of 5 low-index faces that aren't polar, each in its smallest cell, at chemical potentials midway between those of the film's equilibria with its two neighbouring solids. In rev-vdW-DF2's tests of this slab with Cl, CO and an adatom, a finer k-mesh than the energies' moved an energy of adsorption by up to 0.02 eV (1.2%), a wider cell (where the site was the same) by 0.01 eV (1.1%), and more held layers by 0.04 eV (2.9%), where the percentages are of those energies' mean size.", "method": "Plane-wave PAW DFT in our DFT code. rev-vdW-DF2 made the structures and vibrations, from starts that learned potentials proposed, and r²SCAN+rVV10, optB88-vdW and RPBE are single points on those structures. optB88-vdW is close kin to rev-vdW-DF2, so their agreement shows little. RPBE has no dispersion, so it binds large fragments too weakly, to the slab and to each other. A star marks what is adsorbed. Energies are electronic, with no zero-point energy unless they say so. PET-MAD ran with D3 dispersion. The slab is Al32Ni32, with its lowest 32 atoms held, in a cell of 0.94 nm² by 25 Å, with a dipole correction. Its k-mesh is 2×2 shifted for structures and 3×3 for energies, which are extrapolated from a Gaussian smearing of 0.2 eV. Each energy had a search for lower electronic states. rev-vdW-DF2's also tested for a magnet, and the other methods have spin only where it found one. In a bond or a structure the slab's atoms are marked (s) and the layer's (l), and z is from the slab's highest atom under the layer alone. Atoms count as bonded within 1.22 times the sum of their covalent radii plus 0.1 Å, and hollows of different stacking aren't told apart. Wavenumbers are with the slab held still, so by the reduced mass the stretch of a bond to one of its atoms is too low, by up to about half where that atom is much the lighter. The layer is held still too, so the stretch of a heavy atom's bond to one of its light atoms can be several times too low. The layer's copies are spectators, and whatever the equation names is added to them. Every structure has that same count, which stay whole on the slab but are arranged anew, and its energy is taken against the layer alone, as its own search arranged it, which needn't be the lowest way. What is added can squeeze the spectators into the rest of a small cell, which can cost more than on a wide face at this coverage. Only a metal atom that is added, bare or in a complex, may bond to spectators, and not if one of its ligands is their like. Any other bond to one counts as another species, and so as another step. Whether such a layer would form, or last at a process's temperature, isn't tested here. Each reactant and product is at its lowest found, in a cell of its own with the whole layer. But AlI3* was sought by landing the free molecule, so a lower form may lie behind a barrier. A path may pass through such a form, and the values still count from the given one.", "the_layer_alone_in_rev-vdW-DF2": {"copies_by_their_bonds": {"P to 1 Ni": 3}}, "search": "The learned potential PET-MAD began 18 scans and 40 guesses with the bonds half made, tried tops in 64 further arrangements of the spectators, and refined the lowest. DFT tried 2 of its lowest paths, and a lower one may exist. Moves between sites, of the spectators too, are taken to be faster than the step.", "known_errors": ["Against 15 barriers of small molecules on Ru, Rh, Ir and NiAl, derived from measurements (three are those of functionals that match molecular beams, one of them RPBE), the mean absolute error was 0.41 eV (46% of the mean size) in rev-vdW-DF2, 0.50 (55%) in r²SCAN+rVV10, 0.35 (39%) in optB88-vdW and 0.16 (18%) in RPBE. On average rev-vdW-DF2 put the 7 from the gas 0.56 eV (77%) too low, the 5 splittings on the surface 0.29 eV (31%) too low and the 3 recombinations 0.28 eV (22%) too high. In rev-vdW-DF2, 29 differences between them of over 0.2 eV (0.87 on average) were 58% off, and 86% had the right sign. So rev-vdW-DF2 missed our pass mark (0.2 eV and 25%, with differences under 50% off and 85% right in sign). RPBE met it. Trends between faces are barely tested. No measured case had a halogen, a precursor or a large ligand, or was on Mo or a silicide.", "In all 26 whole reactions that were checked against tabulated enthalpies (of metal halides, carbonyls and RuO₄), all four methods put the way from the gaseous precursor to the film too far uphill, by a mean 1.6 to 1.9 eV a molecule (47% to 57% of the mean size). Their spread doesn't show this error, and how it's shared among the steps is unknown.", "That check is of clean faces. Among spectators only two values were checked, water's binding among O on Ru and CO's barrier to burning among O on Rh (with 0.44 of a layer, against the measured 0.5), and the mean absolute error was 0.18 eV (20% of the mean size) in rev-vdW-DF2, 0.33 (37%) in r²SCAN+rVV10, 0.18 (21%) in optB88-vdW and 0.27 (30%) in RPBE. These are too few for a pass.", "A lower arrangement may exist. A fragment that is no step's reactant has seldom had such a start.", "Of 161 random states and tops on covered faces, a search twice as long from another seed found one lower by over 0.1 eV for 29 (18%), by 1.12 eV at most, and only a higher one for 25. It found one for 1 of the 2 that had none.", "In 14 random cases with no spin in the narrower cells, VASP's r²SCAN+rVV10 gave the saddles' heights over their two ends within 0.008 eV of this program's on average (1.0% of their mean size), and 0.04 eV at worst."], "outcome": "The top is a saddle that was converged on DFT's forces, with a negative curvature along its mode. DFT relaxations from its two sides gave the structures before and after it. Those could stop at 0.05 eV/Å, so either may be a shelf and no true minimum. The Al–I distance is already 3.35 Å in the minimum before this saddle, which is past what counts as a bond. ", "top_above_the_reactants_eV": {"covered": {"r²SCAN+rVV10": -0.04, "optB88-vdW": 0.05, "RPBE": 0.11}, "clean": {"r²SCAN+rVV10": -0.22, "optB88-vdW": -0.05, "RPBE": -0.09}}, "top_above_the_free_molecule_eV": {"covered": {"r²SCAN+rVV10": -1.68, "optB88-vdW": -1.28, "RPBE": 0.91, "signs": "differ, but only by RPBE's"}, "clean": {"rev-vdW-DF2": -2.16, "r²SCAN+rVV10": -2.44, "optB88-vdW": -2.12, "RPBE": -0.92}}, "rise_of_the_top_from_the_clean_face_eV": {"r²SCAN+rVV10": 0.76, "optB88-vdW": 0.84, "RPBE": 1.83, "signs": "agree"}, "rates": {"about": "By transition-state theory, at kT/h over the highest in free energy of the top and the two sides, with no tunnelling, diffusion or count of equivalent paths. Where two fragments meet, a constant is per site, and is to be multiplied by both coverages. The adsorbate's atoms vibrate harmonically on a rigid slab, with imaginary modes and those under 50 cm⁻¹ raised to that, which understates the entropy of what is loosely bound. They leave out the layer's own vibrations and the entropy of its arrangements. The products apart have no energy here, so no rise to them is counted.", "°C": [200, 300, 400], "forward": {"rev-vdW-DF2_zero_point_change_to_the_top_eV": 0.0, "rev-vdW-DF2_prefactor_over_the_top_at_300_°C_per_s": "1.1e+12", "log10_rate_constant_per_s": {"rev-vdW-DF2": [11.7, 11.8, 11.8], "r²SCAN+rVV10": [12.5, 12.4, 12.3], "optB88-vdW": [11.5, 11.6, 11.7], "RPBE": [10.9, 11.1, 11.2], "range": [1.6, 1.1], "range_without_RPBE": [1.0, 0.8, 0.6]}}, "from_the_gas": {"about": "Of an ideal gas that is trapped at every collision, and then either leaves or takes this step, on 15 sites a nm². It assumes a free way to where the path begins, which may be a ready hole in the layer, so the real chance may be orders of magnitude lower.", "collisions_per_site_and_s_at_10_Pa": [4000.0, 3600.0, 3400.0], "log10_chance_per_collision_if_the_way_in_is_free": {"rev-vdW-DF2": [0.0, 0.0, 0.0], "r²SCAN+rVV10": [0.0, 0.0, 0.0], "optB88-vdW": [0.0, 0.0, 0.0], "RPBE": [-16.0, -14.1, -12.7], "range": [16.0, 14.1, 12.7], "range_without_RPBE": [0.0, 0.0, 0.0]}}}, "in_rev-vdW-DF2": {"apart": {"AlI3*": "Al to 1 Ni; I to 2 Al and 1 Ni; I to 1 Ni"}, "along_the_path": {"before": {"eV_against_the_top_on_the_structures_mesh": 0.0, "parting_Al1–I3_Å": 3.35, "bonded": "Al to 2 Al and 2 Ni; I to 1 Al; I to 2 Al and 2 Ni"}, "top": {"eV_against_the_top_on_the_structures_mesh": 0.0, "parting_Al1–I3_Å": 3.33, "bonded": "Al to 2 Al and 2 Ni; I to 1 Al; I to 2 Al and 2 Ni"}, "after": {"eV_against_the_top_on_the_structures_mesh": -0.41, "parting_Al1–I3_Å": 3.32, "bonded": "Al to 2 Al and 2 Ni; I to 2 Al and 2 Ni (×2)"}}, "at_the_top": {"bonds_to_the_slab_Å": {"Al1–Ni(s)": [2.34, 2.61], "Al1–Al(s)": [2.83, 3.04], "I2–Al(s)": [2.82], "I3–Ni(s)": [2.65, 2.67], "I3–Al(s)": [2.82, 3.12]}, "own_bonds_Å": {"Al1–I2": 2.73, "Al1–I4": 2.52}, "bader_charge_e": 0.1, "bader_charges_e": {"Al1": 1.61, "I2": -0.57, "I3": -0.33, "I4": -0.62}, "work_function_eV": {"the_layer_alone": 5.2, "with_it": 5.09}, "wavenumbers_cm-1": "31 53 64 74 80 82 87 101 110 135 224 386", "to_the_nearest_spectators_Å": ["I2–F(l) 3.03", "I3–F(l) 3.08", "I4–F(l) 3.29"], "structure_Å": "Al1 0.00 0.00 1.87; I2 -2.42 1.04 2.56; I3 -1.58 -2.94 1.91; I4 0.74 -0.42 4.24; Al(s) -1.77 0.84 -0.18; Al(s) 1.69 -1.57 -0.13; Ni(s) 0.77 0.74 -0.21; Ni(s) -0.79 -1.45 -0.16; Al(s) -0.09 -3.93 -0.26; Al(s) -3.38 -1.57 -0.23; Ni(s) -2.62 -3.96 -0.29; F(l) -2.66 4.06 2.41; F(l) -4.16 -1.57 2.89; F(l) 1.91 2.44 3.10"}}, "notes": ["On the clean face, the Al–I distance is already 3.45 Å in the minimum before the saddle, which is past what counts as a bond. ", "Where a top lies below the reactants or the products, the barrier is only the rise to the higher of those.", "In RPBE the reactant lies above the free molecule at this structure, so barriers and rates from that state mean little there."], "doubts": ["The barrier to getting through the layer from the gas has no estimate here, and may be what limits this step.", "Some of these results are doubtful; see the notes after them."], "notes_on_the_results": {"doubts": ["On PET-MAD 17 of 56 starts of AlI3* broke up, so it may split where it reaches the slab, as most of those starts put it in a ready hole in the layer. Its state is only the lowest that stayed whole.", "On PET-MAD 35 of 112 starts of AlI3* on the clean face broke up, so it may split as it lands. Its state is only the lowest that stayed whole.", "On a rigid slab the saddle has no imaginary mode, so its lowest one is left out of the rates."]}, "run_times": ["a search for a fragment's layers with the learned potential PET-MAD (96 atoms): 1,125 s on 16 vCPUs (AMD EPYC).", "anneals by molecular dynamics, and relaxations with a learned potential, and not DFT (76 atoms): 105 s on one shared H100.", "relaxations with a learned potential, and not DFT (76 atoms): 1 s on one shared H100.", "rev-vdW-DF2 relaxation of a slab in our DFT code, 5 runs (76 atoms): 41 to 87 s each on 16 vCPUs (AMD EPYC).", "rev-vdW-DF2 single point on a slab in our DFT code, with a search for lower electronic states, 4 runs (76 to 80 atoms): 14 to 371 s each on 16 vCPUs (AMD EPYC, Intel Xeon).", "a search for a fragment's poses with the learned potential PET-MAD (68 atoms): 404 s on 16 vCPUs (AMD EPYC).", "a search for a step's saddles with the learned potential PET-MAD, 2 runs (68 to 80 atoms): 650 to 1,976 s each on 16 vCPUs (AMD EPYC).", "a search for a fragment's poses among spectators with the learned potential PET-MAD (80 atoms): 737 s on 16 vCPUs (Intel Xeon).", "rev-vdW-DF2 search for a saddle and its ends in our DFT code, with the learned potential PET-MAD choosing the steps, 3 runs (80 atoms): 160 to 1,803 s each on 16 vCPUs (AMD EPYC, Intel Xeon).", "r²SCAN+rVV10 single point on a slab in our DFT code, with a search for lower electronic states, 2 runs (76 to 80 atoms): 112 to 190 s each on 16 vCPUs (AMD EPYC, Intel Xeon).", "optB88-vdW single point on a slab in our DFT code, with a search for lower electronic states, 2 runs (76 to 80 atoms): 42 to 49 s each on 16 vCPUs (AMD EPYC, Intel Xeon).", "RPBE single point on a slab in our DFT code, with a search for lower electronic states, 2 runs (76 to 80 atoms): 26 to 36 s each on 16 vCPUs (AMD EPYC).", "rev-vdW-DF2 force constants of an adsorbate by finite differences in our DFT code (80 atoms): 267 s on 16 vCPUs (AMD EPYC)."]}